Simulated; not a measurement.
{"formula": "CH10AlFN2O6P2", "space_group": "Cmcm", "property": "point defect", "of": {"defect": "B on C's site"}, "method": {"name": "r²SCAN+rVV10 supercell at one k-point, searched from several starting structures in PBEsol, corrected for its size, and set against HSE06's band edges", "program": "VASP 6.6.1, with our DFT code for the band edges and the permittivity, and pydefect 0.10.1 for the correction", "known_error": "Twenty-four acceptors' levels were 0.26 eV from measured ones on average, and mostly too deep; formation energies were 0.5 eV off for Schottky and Frenkel pairs, nearly all in halides, and a like calculation of neutral oxygen vacancies was 0.8 eV off."}, "notes": ["Charges from +3 to −1 were calculated, in a supercell of 92 atoms whose images lie 9.1 Å apart. There, at one mean-value k-point, away from Γ, VASP relaxed 16 defect structures with PBEsol, and then, with r²SCAN+rVV10, the best at each charge that the defect held. A relaxation stops, often at its first step in the second functional, once it is predicted to gain under 4 meV more in the first or 8 meV in the second, and that gain is counted. One that runs out of steps may have up to 50 meV left. The size correction (after Kumagai and Oba) uses a static permittivity of 4.6 to 5.6 by axis.", "Only the nearest neighbours are listed, so longer bonds may be left out.", "The remaining notes are on the crystal's structure and ground state.", "The gap in r²SCAN+rVV10 is typically 20 to 30% too narrow, by our tests."], "caution": "Some of these results are doubtful; see the notes after them.", "values": {"stable_charges": null, "transition_levels": null, "formation_energy_with_fermi_level_at_valence_band_top_eV": null, "formation_energy_with_fermi_level_in_mid_gap_eV": null}, "structure": {"cell": {"a": 16.613, "b": 7.374, "c": 7}, "sites": [["N", "8g", 0.1782, 0.238, 0.25], ["H", "8f", 0, 0.5167, 0.6261], ["H", "8g", 0.1764, 0.3792, 0.25], ["H", "8g", 0.2373, 0.1919, 0.25], ["H", "16h", 0.1477, 0.1944, 0.1301], ["Al", "4a", 0, 0, 0], ["C", "4c", 0, 0.5726, 0.25], ["P", "8g", 0.0885, 0.7166, 0.25], ["O", "8g", 0.1652, 0.6086, 0.25], ["O", "16h", 0.0807, 0.1639, 0.5701], ["F", "4c", 0, 0.0935, 0.25]], "relaxed_in": "r²SCAN+rVV10", "starting_structure": "a measured one from the Crystallography Open Database"}, "ground_state": {"method": "r²SCAN+rVV10", "program": "our DFT code", "energy_above_hull_meV_per_atom": 0, "magnetic_order": "none"}, "notes_on_the_results": {"notes": ["The band edges are HSE06's, by our DFT code, 7.3 eV apart. Aligned by the mean electrostatic potential, HSE06's valence-band top lies 0.71 eV below r²SCAN+rVV10's, and its conduction-band bottom 0.45 eV above r²SCAN+rVV10's, whose gap is 6.17 eV with the supercell's settings. Unless it is said below, a deep level stays put while those edges move, so its depth changes by that edge's shift.", "The defect's levels aren't settled, since at a charge of +3 the whole cell rearranged.", "The study goes on without counting those runs of the defect, so none of the numbers below is settled. As the Fermi level rises through the gap, the defect's charge goes from +2 to +1, then 0, then −1. (+2/+1) lies 0.53 eV above the valence-band top and 6.80 eV below the conduction-band bottom. (+1/0) isn't settled: it comes out 2.24 eV above the valence-band top and 5.10 eV below the conduction-band bottom, but would move towards the trapped hole's level by as much as that one is too deep. The crossing (+1/−1) doesn't depend on that, and lies 2.71 eV above the valence-band top. (0/−1) lies 3.18 eV above the valence-band top and 4.16 eV below the conduction-band bottom: its hole traps itself on and around one B (one with 2 H and 2 P neighbours). That comes from the closed shell's own orbital, counted from the band edge, which avoids the self-interaction that spreads such a carrier. This level moves with that edge, so HSE06's shift is no part of its depth. In our tests a carrier that spreads this far over its neighbours came out 0.2 to 0.3 eV too deep in a cell of the usual size.", "At a charge of −1, it has 2 H at 1.19 Å and 2 P at 1.90 Å, where C had 2 H at 1.09 Å and 2 P at 1.81 Å. At a charge of +1, it has 2 H at 1.19 Å, where C had 2 H at 1.09 Å and 2 P at 1.81 Å (of which 2 P are now 2.52 to 3.09 Å away), and lies 1.5 Å off the site, and one O atom has moved 1.9 Å towards the defect's site. At a charge of +2, with one unpaired electron and 76% of the atoms' spin on two H, one B and one O, it has 2 H at 1.26 Å, 1 F at 1.41 Å and 1 O at 1.42 Å, where C had 2 H at 1.09 Å and 2 P at 1.81 Å (of which 2 P are now 2.58 to 3.26 Å away), and lies 1.6 Å off the site, and one O atom has moved 1.9 Å towards the defect's site. At a charge of 0 the defect has the trapped hole. 26% of its orbital is on one B, with 33% in all on two O and 21% in all on two P nearby. The B's 2 bonds to H, of 1.19 Å, shorten by 0.01 Å, and its 2 bonds to P, of 1.90 Å, lengthen by 0.09 Å.", "Formation energy, not settled: 3.35 eV with the Fermi level in mid-gap (1.07 eV at the valence-band top and −0.32 eV at the conduction-band bottom), with chemical potentials, counted from the elements at 0 K, of −2.03 eV for B and 0.00 eV for C, in equilibrium with elemental C, N₂ gas at 1000 K and 1 bar, elemental P, solid AlF₃ from the Materials Project, solid AlPO₄ from the Materials Project, solid AlP₃O₉ from the Materials Project and solid BPO₄ from the Materials Project. By these energies the crystal can't form from F₂, H₂, N₂ and O₂ at 1000 K and 1 bar (−1.09 eV for F, −0.71 eV for H, −1.03 eV for N and −1.10 eV for O), so the growth that needs the least of those gases is taken, whether or not it is the best. Where the energy is below zero, the defect would form until it had moved the Fermi level.", "At a charge of 0 the defect can capture an electron from the conduction-band bottom, which frees 4.16 eV. Its luminescence isn't settled, since its levels aren't, so these numbers are only for information. The atoms then move, by 1.7 amu^½ Å in mass-weighted distance, and give 1.37 eV to phonons, so the emission peaks at 2.79 eV. Of that relaxation, 0.47 eV is the correction for the cell's size, mostly for the ions' polarisation beyond it. The motion and its forces are only those within the cell. By the forces that set off that motion, the phonons' mean energy is 114 meV, and so the Huang–Rhys factor is 12. That makes the band 0.93 eV wide at half its height in the cold, and 0.94 eV at 300 K. The two states' parabolas cross 1.4 eV up, which is the classical barrier to capture without light. Any error in HSE06's gap passes into these energies.", "At a charge of +3 and +1 at least one starting structure didn't settle, or rearranged the whole cell, and is left out."]}, "run_times": {"this_property": ["Our DFT code, r²SCAN single point (46 atoms, 24 k-points): 11 s on 4 vCPUs (AMD EPYC).", "Our DFT code, r²SCAN single point (46 atoms, 90 k-points): 11 s on 16 vCPUs (AMD EPYC).", "Our DFT code, r²SCAN single point with band energies, 2 runs (46 atoms, 24 k-points): 8 s (bands at 18 k-points) and 11 s (bands at 33 k-points) on 16 vCPUs (AMD EPYC).", "Our DFT code, HSE06 single point with band energies (46 atoms, 3×3×3 k-mesh, bands at 2 k-points): 2.1 min on 16 vCPUs (AMD EPYC).", "Our DFT code, r²SCAN single point with band energies (46 atoms, 48 k-points, bands at 4 k-points): 8 s on 16 vCPUs (AMD EPYC).", "Our DFT code, r²SCAN DFPT Γ-point phonons, permittivity and Born charges with their ground state (46 atoms, 24 k-points, further k-points of its own for the field's response): 65 s on 16 vCPUs (AMD EPYC).", "pydefect, finite-size charge corrections, 28 runs: 2 to 5 s each on 4 vCPUs, summing to 71 s.", "Its runs, timed or not, include those on the perfect crystal, and any on an element, but not those behind its hull of competing phases."]}}